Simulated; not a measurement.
{"material": "P4₁2₁2 Ti₅Si₄(001) on I4/mmm TaNi₂(001)", "family": "joints between two conductors", "design": {"substrate": "TaNi2", "film": "Ti5Si4", "fit": 1}, "method": "One abrupt interface between two stoichiometric slabs in vacuum, at 0 K, with the film strained to the substrate. Indices are on the axes of each space group's standard setting. Each crystal was relaxed beforehand in r²SCAN+rVV10 in VASP. The learned potential PET-MAD ranked its faces and endings, and with D3 chose the arrangement, and but for magnetic metals and some other magnets set the film's thinning and inner displacements and each slab's far face, which DFT holds as they are. r²SCAN+rVV10 in our DFT code (PAW, 480 eV, dipole correction) relaxed up to 6 Å on each side of the interface, and the same atoms of each slab alone, for up to three pairs of endings. The values are those of the pair with the highest work of separation less the cost of its two cuts, which is the potential's less what the bare slabs gain in DFT.", "check_against_measurements": {"summary": "The works were compared with published values for 30 pairs. The 6 pairs of solid elements, whose values rest on estimated surface energies, were 0.27 J/m² off (root mean square), but the 24 of a metal on a carbide, nitride or boride, mostly measured as liquid drops and then raised by 28% (the median by which the solid metals' calculated surface energies exceed their liquids' measured surface tensions), were 1.3 J/m² too high on average, and their differences hardly beat predicting none (1.15 against 1.26 J/m²). The work functions of 41 faces, nearly all of elements, were 0.31 eV off, and 0.11 eV too low on average. Works between other compounds, and the distance, are unchecked. About a fifth of the library was added after this comparison: most of its magnets, ordered alloys and semimetals, every crystal of over 24 atoms, and those with Pr, Nd or a noble gas.", "properties": {"work of separation": {"bar": "missed, with an error in a change of 1.18 J/m², against a bar of 0.45 and 1.44 for predicting no change", "least_change_taken_as_resolved": "1.45 J/m²"}, "contact potential": {"bar": "missed, with an error in a change of 0.41 eV, against a bar of 0.30 and 0.82 for predicting no change", "least_change_taken_as_resolved": "0.45 eV"}}}, "warnings": ["Only those faces of Ti₅Si₄ that have small cells were tried, so it may have one of lower energy.", "Nothing tests how far the two crystals would react in time, or whether this interface could be grown. Other faces, endings or oxygen contents can give very different values."], "caution": "Some of these results are doubtful; see the notes after them.", "substrate": {"formula": "TaNi2", "space_group": "I4/mmm", "lattice_lengths_A": [3.135, 3.135, 7.807], "face": "(001)", "cells_in_the_ending": 1, "outer_planes_before_relaxing": "Ni, Ta at 1.3 Å, Ni at 2.6 Å", "on_the_relaxed_bare_face": "each element's outermost atom lies at a depth of 0.0 Å for Ni and 1.2 Å for Ta", "bare_work_function_eV": 5.21}, "film": {"formula": "Ti5Si4", "space_group": "P4_12_12", "lattice_lengths_A": [6.679, 6.679, 12.144], "face": "(001)", "cells_in_the_ending": 1, "outer_planes_before_relaxing": "Ti, Si₂ at 0.5 Å, Ti₂ at 1.1 Å, Si₂ at 1.8 Å", "on_the_relaxed_bare_face": "each element's outermost atom lies at a depth of 0.0 Å for Si and 0.2 Å for Ti", "note": "The lattice lengths are the unstrained crystal's, and the bare levels the strained film's.", "bare_work_function_eV": 4.42}, "fit": "2 cells of Ti₅Si₄(001) on 9 of TaNi₂(001), with [1-10] along [010], in 88.4 Å² and 153 atoms; the film is strained by −0.4% and −0.4% in the plane and +0.3% along its normal", "values": {"work_of_separation_J_per_m2": 4.18, "shortest_distance_across_A": 2.15, "contact_potential_eV": -0.79}, "standard_errors": {"work_of_separation_J_per_m2": 0.09, "contact_potential_eV": 0.42, "shortest_distance_across_A": 0.03}, "definitions": {"work_of_separation_J_per_m2": "The energy to part the interface into two relaxed slabs, with the film still strained.", "shortest_distance_across_A": "The shortest distance between an atom of the substrate and one of the film.", "contact_potential_eV": "The film's work function less the substrate's, on the bare faces that join.", "standard_errors": "Rough allowances for tied endings, a field in a slab, charge in r²SCAN's bands or a semimetal's gap on the k-mesh. They aren't statistical, and leave out the method's own error."}, "search": ["the learned potential PET-MAD, with D3's dispersion, relaxed 30 placings of 3 pairs of endings, and has a work of separation of 4.40 J/m² for this one", "TaNi₂ ends, before relaxing and in one cell of its face, in Ni, Ta at 1.3 Å, Ni at 2.6 Å", "Ti₅Si₄ ends, before relaxing and in one cell of its face, in Ti, Si₂ at 0.5 Å, Ti₂ at 1.1 Å, Si₂ at 1.8 Å", "Ti₅Si₄ is chiral, and the search may have laid it in either hand"], "other_endings": ["in the same DFT with Ti₅Si₄ ending in Si, Ti at 0.4 Å, Ti at 0.8 Å, Ti at 1.2 Å (the cut goes through a plane of Si₂, and leaves it partly filled, with Si), which ranks 0.14 J/m² behind: contact potential −1.18 eV and work of separation 4.19 J/m², with a bare work function of 4.03 eV for Ti₅Si₄ and Si–Ni nearest across (its joined cell's furthest atom, of Si, moved 1.02 Å)", "in the same DFT with Ti₅Si₄ ending in Ti, Ti at 0.4 Å, Si₂ at 0.9 Å, Ti₂ at 1.5 Å, which ranks 0.17 J/m² behind: contact potential −1.62 eV and work of separation 4.01 J/m², with a bare work function of 3.59 eV for Ti₅Si₄ and Ti–Ni nearest across (its joined cell's furthest atom, of Ni, moved 1.96 Å; less sure, for a rearranged joined cell)", "another pair of endings ties with the first, in this ranking or in the potential's alone, so its values could have come first"], "bonding": "shortest distance across 2.15 Å (Si–Ni, the film's atom first); contacts within 1.17 times their covalent radii and 0.7 Å of both atoms' shortest: Si–Ni 21.5 per nm² at 2.15–2.72 Å, Ti–Ni 23.7 per nm² at 2.29–2.98 Å, Si–Ta 3.4 per nm² at 2.67–2.79 Å, Ti–Ta 2.3 per nm² at 2.77–2.83 Å", "structure": {"cell_A": [[9.404, 0.0, 0.0], [0.0, 9.404, 0.0], [0.0, 0.0, 38.4]], "symbols": "Ni Ta Ni Ni Ta Ni Ni Ta Ni Ni Ta Ni Ni Ta Ni Ni Ta Ni Ni Ta Ni Ni Ta Ni Ni Ta Ni Ni Ta Ni Ni Ta Ni Ni Ta Ni Ni Ta Ni Ni Ta Ni Ni Ta Ni Ni Ta Ni Ni Ta Ni Ni Ta Ni Ni Ta Ni Ni Ta Ni Ni Ta Ni Ni Ta Ni Ni Ta Ni Ni Ta Ni Ni Ta Ni Ni Ta Ni Ni Ta Ni Ti Ti Si Si Ti Ti Si Si Ti Ti Ti Si Si Ti Ti Si Si Ti Ti Ti Si Si Ti Ti Si Si Ti Ti Ti Si Si Ti Ti Si Si Ti Ti Ti Si Si Ti Ti Si Si Ti Ti Ti Si Si Ti Ti Si Si Ti Ti Ti Si Si Ti Ti Si Si Ti Ti Ti Si Si Ti Ti Si Si Ti", "substrate_atoms": 81, "positions_from_the_learned_potential_A": [[1.56, 1.57, 7.69], [9.4, 9.4, 8.92], [1.57, 1.57, 10.27], [9.4, 0.0, 11.53], [1.57, 1.57, 12.84], [3.14, 3.12, 14.15], [1.43, 1.65, 15.52], [9.38, 9.31, 16.75], [2.03, 1.28, 18.78], [1.56, 4.7, 7.69], [9.4, 3.13, 8.92], [1.57, 4.7, 10.27], [9.4, 3.14, 11.53], [1.57, 4.7, 12.84], [3.14, 6.29, 14.13], [1.62, 4.67, 15.48], [0.05, 3.26, 16.94], [2.14, 4.15, 18.89], [1.56, 7.84, 7.69], [9.4, 6.27, 8.92], [1.57, 7.84, 10.27], [9.4, 6.27, 11.53], [1.57, 7.84, 12.84], [3.03, 0.01, 14.14], [1.45, 7.72, 15.45], [0.03, 6.15, 16.93], [1.07, 8.08, 18.59], [4.7, 1.57, 7.69], [3.13, 9.4, 8.92], [4.7, 1.57, 10.27], [3.13, 0.0, 11.53], [4.7, 1.57, 12.84], [6.26, 3.11, 14.15], [4.66, 1.49, 15.4], [2.94, 9.34, 16.69], [4.69, 1.29, 17.86], [4.7, 4.7, 7.69], [3.13, 3.13, 8.92], [4.7, 4.7, 10.27], [3.13, 3.14, 11.53], [4.7, 4.7, 12.84], [6.25, 6.28, 14.14], [4.7, 4.73, 15.46], [3.15, 3.05, 16.76], [4.63, 4.69, 18.02], [4.7, 7.84, 7.69], [3.13, 6.27, 8.92], [4.7, 7.84, 10.27], [3.13, 6.27, 11.53], [4.7, 7.84, 12.84], [6.34, 0.01, 14.09], [4.68, 7.91, 15.37], [3.1, 6.26, 16.7], [4.67, 8.12, 17.81], [7.83, 1.57, 7.69], [6.27, 9.4, 8.92], [7.83, 1.57, 10.27], [6.27, 0.0, 11.53], [7.84, 1.57, 12.84], [0.01, 3.24, 14.15], [8.01, 1.69, 15.45], [6.39, 0.06, 16.57], [8.05, 1.49, 17.96], [7.83, 4.7, 7.69], [6.27, 3.13, 8.92], [7.83, 4.7, 10.27], [6.27, 3.14, 11.53], [7.84, 4.7, 12.84], [0.02, 6.17, 14.15], [7.82, 4.73, 15.51], [6.29, 3.18, 16.69], [6.96, 5.26, 18.89], [7.83, 7.84, 7.69], [6.27, 6.27, 8.92], [7.83, 7.84, 10.27], [6.27, 6.27, 11.53], [7.84, 7.84, 12.84], [0.01, 9.4, 14.14], [7.95, 7.7, 15.45], [6.28, 6.37, 16.76], [6.77, 8.92, 19.0], [6.82, 8.87, 30.71], [6.87, 5.8, 30.14], [4.18, 5.6, 30.25], [4.79, 0.93, 29.94], [4.52, 7.95, 29.37], [9.2, 8.01, 29.28], [2.14, 8.47, 28.65], [6.82, 7.65, 28.52], [6.86, 0.96, 28.27], [5.22, 5.68, 27.8], [3.56, 0.98, 27.37], [3.6, 7.56, 27.02], [8.29, 8.48, 26.85], [1.23, 8.1, 26.29], [5.89, 8.07, 26.2], [5.52, 1.01, 25.69], [6.41, 5.7, 25.52], [3.62, 5.71, 25.14], [3.6, 8.79, 24.75], [3.62, 2.41, 24.36], [6.43, 2.44, 23.98], [5.52, 7.14, 23.81], [5.88, 0.08, 23.3], [1.23, 0.06, 23.14], [8.3, 9.1, 22.63], [3.58, 0.56, 22.44], [3.56, 7.19, 22.11], [5.16, 2.48, 21.72], [6.94, 7.18, 21.45], [6.77, 0.57, 21.03], [2.1, 9.07, 20.66], [9.08, 0.17, 20.1], [4.5, 0.1, 20.04], [5.45, 6.98, 19.45], [3.88, 2.64, 19.41], [6.59, 2.5, 19.39], [2.12, 4.17, 30.71], [2.17, 1.1, 30.14], [8.88, 0.9, 30.25], [0.09, 5.64, 29.94], [9.22, 3.25, 29.37], [4.49, 3.3, 29.28], [6.85, 3.77, 28.65], [2.12, 2.95, 28.52], [2.16, 5.66, 28.27], [0.51, 0.98, 27.8], [8.26, 5.68, 27.37], [8.3, 2.86, 27.02], [3.58, 3.78, 26.85], [5.93, 3.4, 26.29], [1.19, 3.37, 26.2], [0.82, 5.72, 25.69], [1.71, 1.0, 25.52], [8.32, 1.0, 25.14], [8.3, 4.08, 24.75], [8.31, 7.15, 24.34], [1.68, 7.16, 23.94], [0.82, 2.43, 23.81], [1.21, 4.79, 23.31], [5.96, 4.77, 23.25], [3.58, 4.37, 22.74], [8.39, 5.3, 22.49], [8.3, 2.46, 22.12], [0.5, 7.2, 21.54], [2.1, 2.48, 21.37], [2.12, 5.19, 21.01], [6.94, 4.36, 20.99], [4.59, 4.84, 20.44], [9.24, 4.96, 19.96], [0.16, 2.54, 19.51], [8.34, 7.25, 19.07], [2.85, 6.89, 19.35]], "relaxed_positions_A": [[1.56, 1.57, 7.69], [9.4, 9.4, 8.92], [1.57, 1.57, 10.27], [9.4, 0.0, 11.53], [1.57, 1.57, 12.84], [3.14, 3.12, 14.16], [1.46, 1.61, 15.5], [9.4, 9.27, 16.76], [2.07, 1.17, 18.83], [1.56, 4.7, 7.69], [9.4, 3.13, 8.92], [1.57, 4.7, 10.27], [9.4, 3.14, 11.53], [1.57, 4.7, 12.84], [3.16, 6.28, 14.13], [1.61, 4.7, 15.45], [0.07, 3.3, 16.94], [2.18, 4.25, 18.88], [1.56, 7.84, 7.69], [9.4, 6.27, 8.92], [1.57, 7.84, 10.27], [9.4, 6.27, 11.53], [1.57, 7.84, 12.84], [3.08, 0.0, 14.13], [1.48, 7.74, 15.41], [0.06, 6.15, 16.94], [1.0, 8.08, 18.65], [4.7, 1.57, 7.69], [3.13, 9.4, 8.92], [4.7, 1.57, 10.27], [3.13, 0.0, 11.53], [4.7, 1.57, 12.84], [6.26, 3.12, 14.16], [4.67, 1.53, 15.41], [2.95, 9.35, 16.67], [4.67, 1.31, 17.86], [4.7, 4.7, 7.69], [3.13, 3.13, 8.92], [4.7, 4.7, 10.27], [3.13, 3.14, 11.53], [4.7, 4.7, 12.84], [6.26, 6.26, 14.15], [4.7, 4.72, 15.46], [3.12, 3.08, 16.76], [4.64, 4.76, 18.04], [4.7, 7.84, 7.69], [3.13, 6.27, 8.92], [4.7, 7.84, 10.27], [3.13, 6.27, 11.53], [4.7, 7.84, 12.84], [6.32, 0.02, 14.1], [4.71, 7.89, 15.38], [3.08, 6.26, 16.68], [4.64, 8.07, 17.8], [7.83, 1.57, 7.69], [6.27, 9.4, 8.92], [7.83, 1.57, 10.27], [6.27, 0.0, 11.53], [7.84, 1.57, 12.84], [0.02, 3.2, 14.15], [7.98, 1.68, 15.46], [6.39, 0.07, 16.58], [8.11, 1.5, 17.96], [7.83, 4.7, 7.69], [6.27, 3.13, 8.92], [7.83, 4.7, 10.27], [6.27, 3.14, 11.53], [7.84, 4.7, 12.84], [-0.01, 6.21, 14.16], [7.83, 4.72, 15.5], [6.3, 3.2, 16.69], [7.01, 5.17, 18.84], [7.83, 7.84, 7.69], [6.27, 6.27, 8.92], [7.83, 7.84, 10.27], [6.27, 6.27, 11.53], [7.84, 7.84, 12.84], [-0.0, 9.4, 14.15], [7.9, 7.76, 15.44], [6.31, 6.37, 16.75], [6.75, 8.9, 18.99], [6.8, 8.86, 30.75], [6.85, 5.79, 30.17], [4.16, 5.6, 30.29], [4.77, 0.93, 29.97], [4.5, 7.95, 29.41], [9.17, 8.0, 29.31], [2.12, 8.47, 28.69], [6.8, 7.64, 28.55], [6.84, 0.96, 28.3], [5.2, 5.67, 27.83], [3.54, 0.97, 27.4], [3.58, 7.55, 27.05], [8.27, 8.48, 26.88], [1.21, 8.09, 26.33], [5.87, 8.06, 26.24], [5.5, 1.01, 25.73], [6.39, 5.7, 25.55], [3.6, 5.7, 25.17], [3.57, 8.78, 24.79], [3.58, 2.4, 24.39], [6.39, 2.43, 24.01], [5.49, 7.13, 23.85], [5.88, 0.08, 23.33], [1.22, 0.05, 23.18], [8.28, 9.09, 22.67], [3.57, 0.55, 22.48], [3.55, 7.19, 22.12], [5.14, 2.47, 21.74], [6.89, 7.17, 21.49], [6.77, 0.53, 21.06], [2.09, 9.05, 20.71], [9.08, 0.15, 20.13], [4.5, 0.11, 20.06], [5.47, 6.94, 19.44], [3.84, 2.65, 19.42], [6.56, 2.44, 19.41], [2.1, 4.16, 30.75], [2.14, 1.09, 30.17], [8.86, 0.9, 30.29], [0.07, 5.63, 29.97], [9.2, 3.24, 29.41], [4.47, 3.3, 29.31], [6.82, 3.76, 28.69], [2.1, 2.94, 28.55], [2.14, 5.66, 28.3], [0.49, 0.97, 27.83], [8.24, 5.67, 27.4], [8.28, 2.85, 27.05], [3.56, 3.77, 26.88], [5.91, 3.39, 26.33], [1.17, 3.36, 26.24], [0.8, 5.71, 25.73], [1.68, 1.0, 25.55], [8.3, 1.0, 25.17], [8.28, 4.08, 24.79], [8.27, 7.14, 24.37], [1.66, 7.14, 23.97], [0.8, 2.42, 23.85], [1.2, 4.77, 23.34], [5.95, 4.76, 23.25], [3.58, 4.37, 22.77], [8.36, 5.28, 22.52], [8.27, 2.42, 22.15], [0.47, 7.18, 21.57], [2.08, 2.47, 21.43], [2.12, 5.2, 21.04], [6.96, 4.33, 20.98], [4.61, 4.83, 20.45], [9.27, 4.92, 20.0], [0.21, 2.52, 19.51], [8.29, 7.22, 19.1], [2.82, 6.89, 19.37]], "largest_force_eV_per_A": 0.04}, "notes_on_the_results": {"warnings": ["The joined cell has rearranged, moving an atom of Ni in TaNi₂ by 1.8 Å, and another search could end elsewhere."]}, "run_times": ["structure search with the learned potential PET-MAD and D3 (153 atoms): 283 s on 16 vCPUs (AMD EPYC).", "r²SCAN+rVV10 relaxation of a slab in our DFT code, 7 runs (72 to 153 atoms): 41 to 946 s each on 16 vCPUs (AMD EPYC, Intel Xeon).", "r²SCAN+rVV10 single point of a slab in our DFT code, 7 runs (72 to 153 atoms): 50 to 875 s each on 16 vCPUs (AMD EPYC, Intel Xeon)."]}